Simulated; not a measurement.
{"formula": "Sb2O3", "space_group": "C2/m", "property": "spin–orbit splittings at the band edges", "method": {"name": "r²SCAN with spin–orbit coupling", "program": "dft", "known_error": "In our tests on 11 semiconductors with no atom heavier than tellurium, r²SCAN's split-off energies were typically 5% under the measured ones (in Carrier and Wei, arXiv:cond-mat/0403409), while its gaps are usually too narrow, and its spin splittings have had only one test against measurement (Sakano et al., arXiv:1205.3005)."}, "notes": ["The bands, and so the gap, were made self-consistent with spin–orbit coupling, with no atom moved.", "The crystal has an inversion, which with time reversal keeps every level twofold, so no band's spins are split.", "Coordinates of k are in the reciprocal axes of the conventional cell.", "The remaining notes are on the crystal's structure and ground state.", "The gap in r²SCAN+rVV10 is typically 20 to 30% too narrow, by our tests."], "structure": {"cell": {"a": 9.035, "b": 4.144, "c": 5.804, "beta": 124.77}, "sites": [["Sb", "4i", 0.2563, 0, 0.2793], ["O", "2a", 0, 0, 0], ["O", "4i", 0.2533, 0, 0.6218]], "relaxed_in": "r²SCAN+rVV10", "starting_structure": "a calculated one from the Alexandria database"}, "values": {"r²SCAN_gap_without_the_coupling_eV": 2.07, "r²SCAN_gap_with_the_coupling_eV": 2.06, "valence_top_at": "Γ", "conduction_bottom_at": "zone-boundary point k = (0.5, 0.5, −0.5)", "valence_spin_splitting_meV": 0, "valence_spin_splitting_coefficient_α_eV_Å": 0, "conduction_spin_splitting_meV": 0, "conduction_spin_splitting_coefficient_α_eV_Å": 0}, "measured": ["Measured on Sb2O3 (senarmontite, Fd-3m): band gap 4.2 eV."], "ground_state": {"method": "r²SCAN+rVV10", "program": "dft", "energy_above_hull_meV_per_atom": 65, "magnetic_order": "none"}, "notes_on_the_results": {"notes": ["Without the coupling, neither edge is a threefold level that lies clear of the other bands, so no split-off energy is given.", "The remaining notes are on the crystal's structure and ground state.", "The crystal lies 65 meV per atom above another structure of this formula, a measured one (COD 9007587) in space group Pccn, whose strongest bonds, judged by their lengths, form a three-dimensional network.", "Another structure of this formula, a measured one (COD 9007609) in space group Fd-3m, made of separate Sb₄O₆ molecules, lies 61 meV per atom below the crystal."]}, "run_times": {"this_property": ["r²SCAN single point, 2 runs (5 atoms): 5 s (108 k-points) and 18 s (420 k-points) on 4 vCPUs (Intel Xeon).", "r²SCAN single point with band energies, 2 runs (5 atoms, 108 k-points): 7 s (bands at 27 k-points) and 12 s (bands at 186 k-points) on 4 vCPUs (Intel Xeon).", "r²SCAN+SOC single point with band energies (5 atoms, 108 k-points, with a search for the band edges over many further k-points): 13 s on 16 vCPUs (Intel Xeon).", "Together these used 6.3 vCPU-minutes."]}}